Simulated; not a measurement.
{"material": "amorphous SiO₂/largely crystalline HfO₂ with an oxide layer of 75% P and 25% Zr", "family": "dipole layers between amorphous silica and largely crystalline hafnia", "design": {"dopant": "Zr", "codopant": "P", "share": 75}, "added_cations_1e14_per_cm2": {"P": 5.44, "Zr": 1.81}, "method": "Learned potentials made this structure. NEP89 quenched the two films, and PET-MAD relaxed them, and then, with every mass set to 25 u, melted the middle of the stack at 5000 K, held it at 3200 K for 4.5 ps, cooled it to 1400 K in 9 ps and then to 100 K, and relaxed it. r²SCAN at 500 eV (PAW, Γ point, dipole correction) then relaxed it for up to 12 steps, towards 0.12 eV/Å. Atoms tagged 0 stayed where the potentials put them, and those tagged 2 moved as one body. The undoped stacks' and crystalline oxides' values were calculated beforehand in the DFT code, with the same PAW files. A threshold shift is the vacuum step of a blank, which is the same stack with a layer of HfO₂, less this stack's. In trials with P alone, no chain of bonds joined the silica to the hafnia in 3 of 16 cells. The shift of such a cell is that of two separate faces with the oxide between them, and not of a bonded gate stack.", "check_against_measurements": "This method missed its check: for six elements, differences between mean shifts were 0.32 V off, where 0.25 was allowed and predicting no change gives 0.44. That supports a large change's direction, and not its size. The other quantities are unchecked. No measured shift was compared for P. No measured shift was compared for Zr.", "limits": "There is no silicon channel, gate metal or fixed charge, and the layer was put at the interface by hand. The potentials have no explicit long-range electrostatics. PET-MAD's energies favour large dipoles more than r²SCAN's do, so it probably exaggerates differences between layers. The slab's free faces can set its gap. The melt's height is fixed by an assumed volume for each oxide, which the added thickness mostly repeats.", "note": "This is one small glass. Its step scatters from glass to glass by 0.6 to 1.2 V, depending on the layer, so only the mean of many is a prediction. A state's shares are as the DFT code divides it among the atoms, and another division would give other shares.", "zero_of_the_shifts": "The blank only adds HfO₂ to HfO₂, which should shift nothing, yet its vacuum step lies 0.26 ± 0.05 V from that of the stack with no layer, for an unknown cause. So the zero of these shifts is unsure by about that much, and those from the blank were mostly more negative than the measured ones.", "threshold_shift_of_all_cells_V": {"mean": -0.471, "standard_error": 0.108, "cells": 128, "mean_from_the_stack_with_no_layer": -0.206}, "r2SCAN": {"vacuum_step_hafnia_less_silica_eV": 0.387, "slab_gap_eV": 3.311, "highest_filled_state_shares": {"Si": 0.0, "O": 0.96, "Hf": 0.04, "Zr": 0.0, "P": 0.0}, "lowest_empty_state_shares": {"Si": 0.0, "O": 0.29, "Hf": 0.01, "Zr": 0.67, "P": 0.03}, "threshold_shift_V": -2.789, "largest_force_left_eV_per_angstrom": 0.06, "dopants": {"P": {"effective_coordination_number": 3.95, "oxygen_bond_angstrom": 1.537, "share_of_its_oxygens_on_Si": 0.29, "share_of_its_oxygens_on_Hf": 0.46}, "Zr": {"effective_coordination_number": 4.85, "oxygen_bond_angstrom": 2.061, "share_of_its_oxygens_on_Si": 0.36, "share_of_its_oxygens_on_Hf": 0.09}}, "Si_O_Si_bridges": 39, "oxygens_on_one_Si": 18, "O_O_bonds": 0}, "structure_from_the_learned_potentials": {"cell_angstrom": [10.5, 10.5, 30.0], "elements": "Si O O O O O Si Si Si O O Si O O O O Si O Si O O Si Si O O O Si O O Si O O Si Si O Si O Si O O Si Si Si O O O O O Si O O O O O O O O O Si O O O Si O Si O Si O O O Si O Hf Hf Hf O O O O O O O O O O O O Hf Hf Hf O O Hf Hf Hf O Hf Hf O Hf Hf O O O O O Hf O O O Hf Hf O Hf O O O Hf O Hf O O O O O O O O Hf O O O O O O Hf Hf Hf O Hf O O O O O O Zr O O O Zr O O P O O O O P P O P P O P O O O O O O", "tags": "111000101110100101011000000101000111100011001001010100101011011010010101222211222112211111121122212121211122111121112212211112222212212122211122111111111111111111111111111", "positions_angstrom": [[2.332, 4.729, 10.751], [9.143, 5.276, 9.826], [4.726, 10.004, 10.246], [1.648, 9.165, 5.612], [3.771, 7.743, 5.234], [7.476, 1.032, 5.875], [9.896, 5.607, 16.206], [8.667, 5.42, 8.288], [8.142, 4.904, 11.035], [4.581, 4.543, 14.438], [7.691, 3.344, 10.491], [5.131, 8.196, 6.021], [9.876, 10.11, 12.637], [7.151, 5.95, 8.169], [3.136, 3.356, 7.178], [7.002, 6.092, 10.953], [9.757, 3.975, 6.266], [1.82, 3.548, 11.811], [4.71, 3.02, 7.15], [3.95, 4.495, 10.559], [1.74, 4.384, 9.302], [0.182, 9.459, 6.228], [2.316, 7.725, 5.931], [6.136, 0.165, 7.898], [9.752, 8.157, 5.891], [8.655, 4.036, 7.455], [6.038, 0.501, 6.338], [1.673, 0.967, 12.092], [9.465, 2.635, 5.461], [1.865, 7.331, 12.382], [4.958, 1.707, 6.212], [1.26, 6.576, 5.512], [10.224, 6.617, 6.076], [4.207, 8.638, 11.034], [3.474, 2.312, 13.211], [4.519, 3.029, 10.183], [8.809, 8.31, 14.343], [5.891, 5.716, 7.18], [1.317, 1.88, 8.479], [0.708, 3.971, 6.983], [6.179, 10.159, 9.456], [4.958, 9.844, 15.636], [0.189, 0.71, 8.638], [9.818, 6.382, 7.648], [8.316, 8.165, 11.812], [0.458, 9.828, 7.804], [9.933, 0.17, 5.512], [7.03, 0.881, 10.28], [9.016, 1.282, 6.229], [2.877, 8.595, 11.976], [6.062, 6.858, 6.006], [10.366, 0.622, 10.245], [9.345, 1.273, 7.849], [4.539, 5.926, 8.071], [3.738, 7.594, 9.894], [2.402, 7.455, 7.541], [0.334, 7.762, 12.581], [9.585, 5.311, 5.338], [0.01, 0.858, 11.876], [2.434, 6.628, 13.698], [4.741, 8.423, 7.592], [4.938, 0.527, 14.519], [9.451, 8.561, 12.903], [5.104, 2.772, 8.694], [6.965, 7.729, 11.08], [5.697, 9.625, 5.515], [1.774, 3.389, 8.048], [1.882, 6.164, 11.23], [5.662, 4.224, 6.58], [3.304, 1.997, 10.626], [3.788, 7.325, 8.348], [6.917, 8.718, 9.723], [4.488, 4.454, 24.326], [7.988, 9.706, 24.344], [6.238, 1.789, 23.229], [7.988, 0.674, 22.952], [1.609, 6.151, 19.789], [7.815, 1.208, 18.158], [6.24, 8.412, 24.713], [4.489, 3.2, 22.741], [7.992, 8.455, 22.758], [3.734, 8.122, 18.85], [6.582, 9.492, 20.273], [6.236, 5.601, 24.758], [6.235, 0.355, 24.765], [0.276, 7.063, 16.119], [8.325, 5.687, 19.592], [7.952, 7.775, 20.209], [4.749, 8.525, 20.668], [3.859, 6.684, 14.988], [1.369, 10.015, 19.801], [4.488, 0.673, 22.944], [7.944, 8.177, 16.14], [7.952, 0.497, 20.115], [4.488, 9.708, 24.341], [0.988, 0.674, 22.944], [0.988, 4.455, 24.331], [3.292, 6.042, 18.599], [4.49, 8.453, 22.757], [4.542, 1.777, 20.524], [7.987, 4.453, 24.329], [9.553, 9.115, 16.883], [2.738, 0.358, 24.762], [3.083, 6.311, 16.7], [7.651, 3.634, 17.794], [2.852, 7.735, 21.194], [2.74, 7.043, 23.238], [9.735, 3.162, 24.704], [9.594, 1.323, 21.039], [8.579, 2.238, 15.869], [0.983, 8.129, 20.561], [0.9, 1.598, 20.287], [9.741, 8.414, 24.714], [6.939, 5.549, 18.12], [7.292, 7.61, 18.195], [10.034, 4.625, 14.948], [7.989, 5.929, 22.946], [9.737, 1.792, 23.233], [9.838, 7.027, 21.069], [9.74, 7.045, 23.239], [2.74, 5.602, 24.759], [9.116, 9.392, 20.024], [2.584, 4.077, 18.318], [6.414, 1.66, 21.036], [2.658, 1.969, 21.141], [2.739, 3.162, 24.696], [0.984, 3.201, 22.747], [9.739, 0.357, 24.766], [2.738, 1.791, 23.227], [7.988, 3.202, 22.744], [4.126, 10.442, 19.99], [9.738, 5.602, 24.759], [0.99, 5.926, 22.945], [6.164, 7.16, 21.083], [0.989, 8.452, 22.757], [2.919, 9.914, 18.323], [0.988, 9.708, 24.34], [6.239, 7.044, 23.237], [6.237, 3.16, 24.698], [10.326, 5.214, 19.51], [8.341, 6.139, 16.352], [5.143, 5.54, 18.969], [4.49, 5.927, 22.94], [2.738, 8.414, 24.711], [6.471, 9.403, 15.962], [1.562, 9.04, 17.038], [4.747, 2.387, 15.004], [3.331, 2.629, 16.403], [4.206, 10.427, 16.952], [4.455, 2.524, 18.687], [8.947, 3.273, 13.925], [6.952, 3.981, 14.413], [5.571, 2.612, 11.336], [7.042, 2.129, 11.225], [5.529, 8.073, 11.804], [5.839, 5.179, 16.39], [2.173, 1.568, 18.374], [7.54, 1.89, 12.602], [2.587, 2.194, 12.021], [0.278, 8.234, 17.171], [8.729, 4.688, 12.481], [3.117, 2.736, 17.92], [7.594, 2.297, 17.05], [10.077, 2.185, 12.666], [6.006, 5.073, 14.87], [6.172, 2.156, 16.413], [6.028, 6.514, 14.368], [0.258, 3.354, 19.798], [4.139, 8.578, 15.087], [10.366, 4.961, 17.58], [0.132, 7.657, 18.572]]}, "structure_after_r2SCAN": {"cell_angstrom": [10.5, 10.5, 30.0], "elements": "Si O O O O O Si Si Si O O Si O O O O Si O Si O O Si Si O O O Si O O Si O O Si Si O Si O Si O O Si Si Si O O O O O Si O O O O O O O O O Si O O O Si O Si O Si O O O Si O Hf Hf Hf O O O O O O O O O O O O Hf Hf Hf O O Hf Hf Hf O Hf Hf O Hf Hf O O O O O Hf O O O Hf Hf O Hf O O O Hf O Hf O O O O O O O O Hf O O O O O O Hf Hf Hf O Hf O O O O O O Zr O O O Zr O O P O O O O P P O P P O P O O O O O O", "tags": "111000101110100101011000000101000111100011001001010100101011011010010101222211222112211111121122212121211122111121112212211112222212212122211122111111111111111111111111111", "positions_angstrom": [[2.382, 4.722, 10.752], [9.153, 5.288, 9.814], [4.744, 10.048, 10.225], [1.648, 9.165, 5.612], [3.771, 7.743, 5.234], [7.476, 1.032, 5.875], [10.216, 5.565, 15.97], [8.667, 5.42, 8.288], [8.133, 4.941, 11.019], [4.746, 4.49, 14.306], [7.687, 3.379, 10.461], [5.131, 8.196, 6.021], [9.933, 10.14, 12.64], [7.151, 5.95, 8.169], [3.136, 3.356, 7.178], [7.008, 6.136, 10.909], [9.757, 3.975, 6.266], [1.93, 3.57, 11.864], [4.71, 3.02, 7.15], [4.001, 4.51, 10.548], [1.763, 4.349, 9.318], [0.182, 9.459, 6.228], [2.316, 7.725, 5.931], [6.136, 0.165, 7.898], [9.752, 8.157, 5.891], [8.655, 4.036, 7.455], [6.038, 0.501, 6.338], [1.714, 0.981, 12.078], [9.465, 2.635, 5.461], [1.895, 7.354, 12.263], [4.958, 1.707, 6.212], [1.26, 6.576, 5.512], [10.224, 6.617, 6.076], [4.235, 8.683, 11.015], [3.609, 2.21, 13.16], [4.545, 3.034, 10.186], [9.002, 8.206, 14.251], [5.891, 5.716, 7.18], [1.317, 1.88, 8.479], [0.708, 3.971, 6.983], [6.196, 10.183, 9.452], [5.271, 9.724, 15.256], [0.189, 0.71, 8.638], [9.818, 6.382, 7.648], [8.334, 8.24, 11.752], [0.458, 9.828, 7.804], [9.933, 0.17, 5.512], [7.062, 0.914, 10.226], [9.016, 1.282, 6.229], [2.879, 8.647, 11.902], [6.062, 6.858, 6.006], [10.396, 0.558, 10.221], [9.345, 1.273, 7.849], [4.539, 5.926, 8.071], [3.801, 7.614, 9.883], [2.402, 7.455, 7.541], [0.368, 7.789, 12.364], [9.585, 5.311, 5.338], [0.065, 0.852, 11.83], [2.476, 6.615, 13.548], [4.741, 8.423, 7.592], [5.399, 0.417, 14.142], [9.52, 8.571, 12.81], [5.104, 2.772, 8.694], [6.981, 7.768, 11.058], [5.697, 9.625, 5.515], [1.774, 3.389, 8.048], [1.926, 6.188, 11.108], [5.662, 4.224, 6.58], [3.322, 2.013, 10.589], [3.788, 7.325, 8.348], [6.924, 8.742, 9.69], [5.047, 4.139, 23.987], [8.547, 9.391, 24.005], [6.797, 1.474, 22.89], [8.547, 0.359, 22.613], [2.05, 6.036, 19.444], [8.316, 1.045, 17.923], [6.798, 8.097, 24.374], [5.048, 2.886, 22.402], [8.551, 8.141, 22.42], [4.236, 8.012, 18.496], [7.14, 9.314, 20.112], [6.795, 5.286, 24.42], [6.794, 0.04, 24.426], [0.551, 7.029, 15.861], [8.763, 5.541, 19.337], [8.483, 7.598, 20.062], [5.282, 8.343, 20.338], [4.045, 6.613, 14.672], [1.894, 9.872, 19.525], [5.047, 0.358, 22.605], [8.235, 8.092, 16.093], [8.505, 0.3, 19.896], [5.046, 9.393, 24.002], [1.546, 0.36, 22.606], [1.547, 4.14, 23.993], [3.718, 5.952, 18.316], [5.049, 8.138, 22.419], [5.101, 1.631, 20.208], [8.545, 4.138, 23.991], [9.885, 9.07, 16.719], [3.297, 0.043, 24.423], [3.41, 6.323, 16.428], [7.926, 3.471, 17.607], [3.396, 7.514, 20.828], [3.298, 6.729, 22.9], [10.293, 2.847, 24.366], [10.147, 1.18, 20.727], [8.943, 2.203, 15.668], [1.492, 7.979, 20.27], [1.448, 1.511, 20.001], [10.3, 8.099, 24.376], [7.31, 5.416, 17.96], [7.653, 7.487, 18.035], [10.328, 4.611, 14.679], [8.548, 5.614, 22.607], [10.296, 1.477, 22.894], [10.382, 6.774, 20.766], [10.298, 6.73, 22.901], [3.299, 5.287, 24.42], [9.689, 9.2, 19.884], [3.07, 3.987, 17.983], [6.966, 1.459, 20.721], [3.229, 1.722, 20.823], [3.298, 2.847, 24.358], [1.542, 2.887, 22.408], [10.298, 0.042, 24.427], [3.297, 1.476, 22.889], [8.546, 2.887, 22.405], [4.709, 10.29, 19.615], [10.297, 5.287, 24.42], [1.548, 5.612, 22.606], [6.669, 6.937, 20.771], [1.547, 8.137, 22.419], [3.38, 9.781, 18.035], [1.547, 9.394, 24.001], [6.798, 6.729, 22.899], [6.796, 2.845, 24.36], [10.77, 5.094, 19.226], [8.648, 6.03, 16.159], [5.531, 5.415, 18.807], [5.048, 5.612, 22.602], [3.297, 8.099, 24.373], [6.718, 9.218, 15.746], [1.909, 8.961, 16.789], [5.238, 2.251, 14.746], [3.817, 2.507, 16.123], [4.465, 10.345, 16.511], [4.939, 2.426, 18.397], [9.12, 3.288, 13.832], [7.031, 3.768, 14.316], [5.601, 2.604, 11.328], [7.077, 2.142, 11.191], [5.55, 8.113, 11.782], [6.131, 5.135, 16.232], [2.654, 1.475, 18.098], [7.6, 1.864, 12.544], [2.665, 2.182, 12.025], [0.62, 8.177, 16.943], [8.71, 4.745, 12.46], [3.605, 2.632, 17.632], [7.965, 2.134, 16.87], [10.116, 2.246, 12.452], [6.178, 4.99, 14.72], [6.579, 1.863, 16.222], [6.28, 6.367, 14.102], [0.8, 3.267, 19.523], [4.442, 8.492, 14.642], [10.741, 4.853, 17.288], [0.508, 7.533, 18.315]]}, "run_times": ["melt and quench of 2 cells with the learned potential PET-MAD, 64 runs (171 atoms): 2,041 to 5,690 s each on 4 vCPUs (AMD EPYC, Intel Xeon).", "r²SCAN relaxation, 128 runs (171 atoms): 149 to 889 s each on 16 vCPUs (AMD EPYC, Intel Xeon).", "HSE06 single point, 4 runs (171 atoms): 454 to 640 s each on 16 vCPUs (AMD EPYC, Intel Xeon)."]}